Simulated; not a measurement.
{"material": "amorphous Hf₇₇Nb₂₃ oxide", "nominal_atomic_percent": {"Hf": 24.72, "Nb": 7.38, "O": 67.9}, "how_its_cells_were_made": "The learned potential PET-MAD-S 1.6 cooled 6 melts of about 102 atoms (starting temperature 4100 to 4400 K) at 89 to 98 K/ps, with its pressure corrected to DFT's, to 45% of their starting temperature, and then to 300 K in a few ps. VASP, in r²SCAN+rVV10 without spin, then relaxed each glass's atoms and volume at 0 K. Springs kept the hot anions from pairing. So fast a quench leaves more disorder than a real glass has, and the composition may really crystallise or unmix.", "cell": "Number 2 of 6. One cell's values scatter about the glass's.", "atoms_in_the_cell": {"Hf": 25, "Nb": 8, "O": 70}, "structure": {"method": "A learned potential's quench, last relaxed in r²SCAN+rVV10 by our DFT code.", "cubic_cell_side_angstrom": 10.912, "positions_angstrom": {"Hf": [[4.98, 6.82, 6.07], [9.36, 3.13, 5.09], [4.53, 8.89, 0.82], [1.41, 5.13, 5.78], [6.13, 9.19, 8.04], [0.51, 4.69, 8.75], [0.07, 8.47, 2.29], [8.34, 6.07, 7.56], [0.46, 4.67, 2.63], [6.93, 0.85, 5.27], [6.46, 5.95, 2.8], [7.75, 8.67, 10.78], [8.19, 2.94, 8.39], [7.73, 9.46, 3.01], [5.95, 6.33, 9.35], [8.05, 2.39, 2.22], [8.97, 10.78, 7.91], [10.46, 10.45, 5.03], [0.69, 1.49, 2.66], [2.63, 9.46, 4.21], [2.88, 1.01, 10.82], [0.22, 8.17, 7.2], [2.86, 6.89, 9.17], [10.32, 2.14, 10.82], [3.41, 6.52, 3.01]], "Nb": [[1.36, 1.62, 7.8], [3.36, 2.48, 4.82], [4.75, 1.49, 7.84], [9.35, 6.64, 4.44], [3.45, 4.73, 0.43], [4.68, 0.68, 2.57], [8.42, 4.84, 0.2], [0.95, 9.65, 10.13]], "O": [[5.17, 5.81, 4.3], [0.19, 6.91, 5.65], [7.47, 4.85, 9.29], [10.01, 5.23, 0.91], [2.12, 5.44, 1.62], [6.48, 1.24, 2.07], [4.69, 5.12, 1.79], [10.32, 9.53, 8.98], [3.43, 2.96, 0.46], [1.96, 5.5, 3.95], [9.66, 1.19, 1.69], [9.72, 3.99, 9.6], [9.65, 9.4, 6.58], [4.7, 10.6, 8.22], [4.63, 0.31, 0.61], [1.85, 0.22, 8.92], [10.56, 6.59, 2.83], [3.31, 0.47, 4.39], [10.9, 0.68, 7.01], [2.58, 1.06, 1.93], [8.51, 1.72, 6.66], [3.29, 4.12, 5.74], [6.59, 9.42, 1.3], [2.03, 8.07, 2.78], [0.73, 3.57, 7.03], [6.02, 8.39, 6.19], [7.34, 6.56, 0.3], [7.59, 7.59, 8.73], [10.61, 1.51, 4.58], [9.73, 8.68, 3.95], [0.94, 2.66, 9.42], [10.56, 4.78, 4.76], [4.4, 5.15, 9.66], [1.88, 6.02, 7.54], [0.47, 8.26, 0.34], [4.57, 2.48, 3.4], [6.01, 10.58, 3.91], [7.63, 2.51, 4.28], [8.11, 5.26, 4.17], [3.56, 7.2, 0.1], [9.33, 1.43, 9.15], [7.13, 10.59, 6.93], [2.78, 9.74, 10.83], [9.77, 3.34, 3.03], [0.67, 3.03, 1.27], [3.53, 2.11, 9.04], [1.68, 8.43, 8.66], [1.24, 9.4, 5.77], [0.75, 10.3, 3.26], [7.37, 4.37, 1.79], [5.1, 7.5, 2.26], [5.23, 1.84, 5.97], [8.52, 10.82, 4.32], [1.74, 2.89, 3.83], [4.5, 7.42, 8.1], [10.25, 6.41, 8.27], [0.66, 0.43, 0.19], [7.65, 7.51, 3.35], [3.49, 7.74, 4.91], [2.84, 1.61, 6.64], [3.97, 9.76, 2.61], [1.85, 5.3, 10.03], [5.73, 8.41, 10.06], [6.26, 5.77, 7.32], [8.54, 7.19, 6.03], [8.33, 2.83, 0.2], [7.66, 10.06, 9.34], [6.34, 2.22, 8.53], [8.79, 4.2, 6.9], [9.08, 9.08, 1.41]]}}, "density": {"method": "The volume that VASP's r²SCAN+rVV10 gave after the learned potential's quench.", "known_error": "It was 4% from the measured density (root mean square) in 45 oxide glasses and dense films.", "g_per_cm3": 8.08}, "thermal_conductivity": {"method": "Calculated by the harmonic theory of Allen and Feldman, in r²SCAN+rVV10 without spin, by our plane-wave PAW DFT code. That relaxed the cell's atoms again at its volume, to 0.003 eV/Å, and found its force constants by perturbation theory, at 500 eV and Γ. They were interpolated to 4×4×4 wavevectors, with the long-ranged forces of the Born charges. A mode's diffusivity sums its couplings to the others by the heat flux, and we gave that sum's delta function a Gaussian's standard deviation of 1.1 meV, which is four spacings of the lower half of the modes. The modes have Bose–Einstein statistics, and the structure is frozen at every temperature. Anharmonicity, the long free paths of sound waves, any electrons' heat and a film's interfaces are left out.", "known_error": "It usually reads low, and it failed its check on films. For about 55 bulk oxide glasses at room temperature, it gave a median 0.8 of the measured value, and 0.65 to 1.1 for eight in ten. About a quarter of those were measured as diffusivities, which we multiplied by our own heat capacities. For 19 oxide and nitride films the median was 0.8 too, but that range was 0.5 to 1.6, and it predicted the changes between one laboratory's films no better than assuming none. In–Zn and In–Ga–Zn oxides read 0.45 to 0.75, and no oxide of Hf or Zr could be checked. Other temperatures are nearly unchecked, and the cold values can be much lower still, as Si₃N₄'s was at 100 K.", "at_300_k_w_per_m_k": 0.814, "along_x_y_and_z_at_300_k_w_per_m_k": [0.815, 0.757, 0.871], "by_temperature_w_per_m_k": {"100 K": 0.395, "150 K": 0.546, "200 K": 0.663, "250 K": 0.75, "300 K": 0.814, "400 K": 0.896, "500 K": 0.942, "600 K": 0.97}}, "dielectric_response": {"method": "Perturbation theory in r²SCAN+rVV10 by our DFT code, on a shifted 2×2×2 mesh, with the ions' part from the harmonic modes at Γ. One soft mode can dominate that part in a cell.", "known_error": "These weren't themselves checked against measurements. In 356 oxide cells both constants were a median 2% above those of a method in VASP, whose static constant erred by about 25% against measured oxides. That one was 1.6 to 1.8 times too high for five of nine films with much La or Zr, and only 0.4 to 0.6 of the four highest measured constants, those of Nb₂O₅, SrTa₂O₆, LaLuO₃ and a bismuth borate.", "electronic_dielectric_constant": 4.5, "static_dielectric_constant": 20.0, "mean_born_charges_e": {"Hf": 5.12, "Nb": 5.77, "O": -2.49}}, "run_times": ["r²SCAN+rVV10 relaxation, perturbation theory with a field and Allen–Feldman sums in our DFT code (103 atoms): 783 s on 16 vCPUs (AMD EPYC)."]}